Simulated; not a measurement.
{"formula": "CaAgGe2O6", "space_group": "C2/c", "property": "phonon spectrum", "method": {"name": "harmonic phonons by finite displacements in r²SCAN", "program": "Our DFT code for the forces and phonopy 4.13 for the interpolation, with our own scripts for the force constants and sums", "known_error": "In our tests of r²SCAN, 11 of 136 crystals with a measured structure had an imaginary mode, and in 7 crystals whose lowest mode was at 20i to 73i cm⁻¹, VASP's lay within 9 cm⁻¹ of it."}, "notes": ["The force constants are from frozen waves at 8 distinct wavevectors, on a superlattice that is at least 11 Å across.", "Its magnetic state has less symmetry than its space group, as has any distortion that comes with it, which can split modes, and where it makes two kinds of one named point, the softer is listed.", "The LO–TO splitting is from Born charges and ε∞ found by perturbation theory in our DFT code with PBEsol+U, on the crystal as relaxed in PBEsol+U, with a U of 5 eV on Ag, so the longitudinal modes and the highest frequency are less sure than the rest.", "The optical frequencies at Γ are without the shift of the longitudinal modes.", "The zone's boundary is listed only where a wave doubles the cell.", "The dispersion's lines are in the reciprocal axes of the conventional cell, and run from Γ up to the wave that doubles the primitive cell. A point with * is interpolated, which is least sure for the lowest branches, and can make a real mode imaginary. At ζ = 0 the longitudinal modes have their shift for that direction. The moments make some equivalent directions unlike. Each line is only one of those, and its indices don't say which.", "A negative frequency is an imaginary one.", "Wavevectors q are in the reciprocal axes of the conventional cell.", "The remaining notes are on the crystal's structure and ground state.", "r²SCAN can choose the wrong magnetic order, or give one to a crystal that really has none."], "caution": "Some of these results are doubtful; see the notes after them.", "values": {"has_imaginary_modes": true, "most_imaginary_frequency_cm-1": -46, "most_imaginary_at": "q = (1, 0, 0)", "highest_frequency_cm-1": 868, "optical_frequencies_at_gamma_cm-1": [40, 64, 68, 73, 87, 93, 102, 122, 127, 133, 143, 145, 169, 176, 195, 203, 204, 224, 233, 236, 243, 244, 255, 266, 266, 285, 288, 289, 304, 325, 333, 340, 346, 356, 362, 392, 406, 434, 439, 454, 455, 463, 487, 499, 502, 728, 738, 747, 749, 767, 769, 778, 789, 798, 813, 857, 857], "highest_longitudinal_frequency_at_gamma_cm-1": 868, "frequencies_at_zone_boundary_cm-1": {"q = (1, 0, 0)": [-46, 39, 65, 71, 73, 73, 76, 83, 104, 111, 113, 144, 151, 156, 167, 176, 188, 198, 202, 211, 216, 227, 239, 243, 249, 254, 257, 262, 270, 274, 284, 309, 313, 329, 341, 353, 355, 383, 387, 415, 439, 450, 450, 455, 468, 490, 494, 510, 734, 743, 746, 764, 770, 773, 777, 784, 800, 850, 856, 868], "q = (1/2, 1/2, 0)": [22, 45, 55, 56, 60, 71, 78, 90, 107, 115, 118, 120, 131, 150, 170, 175, 176, 192, 212, 212, 218, 227, 235, 239, 245, 253, 259, 266, 268, 285, 296, 312, 328, 337, 345, 351, 355, 376, 387, 399, 439, 442, 457, 458, 473, 493, 498, 505, 734, 735, 760, 760, 770, 774, 787, 788, 803, 833, 860, 864], "q = (0, 0, 1/2)": [48, 48, 63, 63, 69, 69, 108, 108, 117, 117, 133, 133, 152, 152, 161, 161, 184, 184, 201, 201, 205, 205, 222, 222, 257, 257, 264, 264, 282, 282, 310, 310, 317, 317, 334, 334, 384, 384, 400, 400, 439, 439, 470, 471, 485, 485, 502, 502, 735, 735, 754, 754, 758, 758, 788, 788, 839, 839, 852, 852], "q = (1/2, 1/2, 1/2)": [51, 58, 58, 73, 91, 94, 99, 102, 117, 131, 132, 142, 150, 155, 171, 173, 177, 180, 186, 190, 206, 214, 224, 234, 253, 256, 261, 269, 278, 281, 297, 304, 316, 321, 334, 348, 370, 385, 396, 401, 432, 444, 459, 468, 489, 490, 500, 505, 736, 741, 747, 754, 755, 768, 779, 798, 841, 842, 848, 851], "q = (1, 0, 1/2)": [55, 56, 70, 70, 99, 99, 114, 114, 114, 114, 144, 144, 161, 161, 168, 168, 186, 186, 198, 199, 207, 207, 218, 218, 255, 255, 258, 258, 276, 276, 298, 298, 317, 317, 347, 347, 378, 378, 390, 390, 431, 431, 461, 461, 488, 488, 508, 509, 741, 741, 744, 744, 770, 770, 789, 789, 842, 843, 847, 847]}, "dispersion_cm-1": {"(ζ, 0, 0)": {"ζ = 0": [0, 0, 0, 49, 64, 68, 73, 93, 99, 102, 122, 127, 133, 143, 153, 169, 176, 201, 203, 210, 224, 236, 242, 243, 244, 255, 266, 267, 285, 288, 292, 304, 325, 333, 340, 347, 356, 362, 392, 406, 434, 439, 455, 458, 487, 488, 499, 502, 728, 747, 749, 767, 768, 778, 787, 798, 813, 825, 857, 857], "ζ = 1/2*": [-10, 36, 49, 57, 74, 76, 77, 88, 101, 106, 119, 128, 143, 153, 157, 172, 178, 194, 196, 213, 223, 239, 240, 242, 245, 249, 261, 267, 271, 287, 293, 314, 320, 325, 339, 349, 359, 377, 386, 401, 436, 445, 455, 459, 478, 488, 500, 504, 734, 738, 758, 763, 770, 775, 787, 788, 802, 841, 857, 863], "ζ = 1": [-46, 39, 65, 71, 73, 73, 76, 83, 104, 111, 113, 144, 151, 156, 167, 176, 188, 198, 202, 211, 216, 227, 239, 243, 249, 254, 257, 262, 270, 274, 284, 309, 313, 329, 341, 353, 355, 383, 387, 415, 439, 450, 450, 455, 468, 490, 494, 510, 734, 743, 746, 764, 770, 773, 777, 784, 800, 850, 856, 868]}, "(0, ζ, 0)": {"ζ = 0": [0, 0, 0, 40, 64, 68, 73, 87, 93, 102, 127, 127, 137, 143, 145, 169, 176, 195, 203, 203, 224, 233, 237, 244, 247, 255, 266, 269, 285, 288, 289, 304, 325, 340, 346, 356, 362, 385, 392, 411, 434, 446, 454, 455, 463, 489, 499, 502, 728, 738, 749, 767, 767, 769, 778, 789, 813, 813, 857, 868], "ζ = 1/2*": [-14, 36, 51, 59, 68, 73, 74, 92, 94, 105, 121, 131, 133, 150, 155, 178, 183, 187, 202, 212, 217, 235, 240, 246, 250, 254, 261, 266, 275, 280, 281, 305, 328, 332, 345, 355, 357, 388, 389, 411, 439, 445, 451, 457, 466, 491, 497, 507, 730, 741, 748, 766, 769, 770, 776, 788, 802, 837, 857, 868], "ζ = 1": [-46, 39, 65, 71, 73, 73, 76, 83, 104, 111, 113, 144, 151, 156, 167, 176, 188, 198, 202, 211, 216, 227, 239, 243, 249, 254, 257, 262, 270, 274, 284, 309, 313, 329, 341, 353, 355, 383, 387, 415, 439, 450, 450, 455, 468, 490, 494, 510, 734, 743, 746, 764, 770, 773, 777, 784, 800, 850, 856, 868]}, "(0, 0, ζ)": {"ζ = 0": [0, 0, 0, 50, 64, 68, 73, 87, 93, 102, 122, 127, 133, 143, 145, 169, 176, 197, 203, 204, 224, 233, 236, 243, 244, 255, 266, 267, 285, 288, 289, 304, 325, 333, 345, 356, 362, 378, 392, 406, 434, 439, 455, 463, 487, 499, 502, 503, 728, 742, 747, 749, 767, 778, 789, 798, 813, 826, 857, 857], "ζ = 1/4*": [39, 43, 53, 56, 76, 79, 96, 104, 110, 119, 123, 133, 137, 140, 142, 154, 170, 179, 197, 206, 215, 221, 233, 242, 251, 262, 266, 276, 276, 285, 300, 306, 323, 325, 335, 348, 368, 384, 388, 411, 434, 448, 458, 464, 483, 498, 502, 502, 730, 739, 749, 753, 761, 766, 791, 801, 814, 838, 853, 857], "ζ = 1/2": [48, 48, 63, 63, 69, 69, 108, 108, 117, 117, 133, 133, 152, 152, 161, 161, 184, 184, 201, 201, 205, 205, 222, 222, 257, 257, 264, 264, 282, 282, 310, 310, 317, 317, 334, 334, 384, 384, 400, 400, 439, 439, 470, 471, 485, 485, 502, 502, 735, 735, 754, 754, 758, 758, 788, 788, 839, 839, 852, 852]}}, "density_of_states": {"bin_width_cm-1": 50, "percent_of_modes": [2, 9, 10, 9, 10, 10, 8, 6, 5, 7, 3, 0, 0, 0, 5, 8, 5, 3], "percent_imaginary": 0.2}, "mean_frequency_cm-1": null, "zero_point_energy_meV_per_atom": null, "vibrational_entropy_J_per_K_mol_atoms": null, "isochoric_heat_capacity_J_per_K_mol_atoms": null}, "structure": {"cell": {"a": 10.498, "b": 9.696, "c": 5.679, "beta": 108.54}, "sites": [["Ag", "4e", 0, 0.2271, 0.25], ["Ca", "4e", 0, 0.6016, 0.25], ["Ge", "8f", 0.2013, 0.0835, 0.7215], ["O", "8f", 0.1249, 0.4154, 0.1628], ["O", "8f", 0.1257, 0.2413, 0.6181], ["O", "8f", 0.1372, 0.0279, 0.9611]], "relaxed_in": "r²SCAN", "starting_structure": "a calculated one from the Alexandria database"}, "ground_state": {"method": "r²SCAN", "program": "our DFT code", "energy_above_hull_meV_per_atom": 67, "magnetic_order": "antiferromagnetic", "kind_of_order_is_decided_in_this_method": false}, "notes_on_the_results": {"notes": ["There are imaginary modes at 1 of the 8 wavevectors that were calculated. The lowest calculated mode is 46i cm⁻¹ at the zone-boundary point q = (1, 0, 0). It has 64% of its kinetic energy on O, 20% on Ag and 12% on Ge. O moves furthest. So the crystal would distort at 0 K, unless zero-point motion prevents it. Heat can make such a structure stable, which harmonic phonons can't show.", "The sums over the modes don't count as values, since they need every mode to be real. With every imaginary mode, which is 0.2% of all, taken as a real one of the same size, the sums over the zone give a mean frequency of 361 cm⁻¹, a zero-point energy of 67.1 meV per atom, and at 298 K an entropy of 21.8 and a heat capacity of 18.9 J/(K·mol of atoms). The lowest gap in the spectrum runs from 415 to 428 cm⁻¹.", "The forces are those of its calculated antiferromagnetic order at 0 K.", "The remaining notes are on the crystal's structure and ground state.", "The magnetic order is undecided, since the lowest states are too close to rank with confidence.", "The gap depends on the order: in r²SCAN and on the same k-points, another state, with a net moment of 1.0 μB per formula unit, has a gap that is 0.15 eV narrower.", "Without a U, the gap in r²SCAN of a compound with moments on an open d shell can be several times too narrow."]}, "run_times": {"this_property": ["Our DFT code, r²SCAN single point, 271 runs (spin-polarised): from 1.7 min (40 atoms, 128 k-points) to 12 min (80 atoms, 64 k-points) on 16 vCPUs, summing to 21 h.", "Our DFT code, PBEsol+U single point, 4 runs (40 atoms, spin-polarised): from 17 s (20 k-points) to 50 s (96 k-points) on 16 vCPUs (AMD EPYC), summing to 1.9 min.", "Our DFT code, PBEsol+U search for the lowest filling of the orbitals (40 atoms, 6 k-points, spin-polarised, light settings): 17 s on 4 vCPUs (Intel Xeon).", "Our DFT code, PBEsol+U relaxation (40 atoms, 40 k-points, spin-polarised, 8 steps): 60 s on 16 vCPUs (AMD EPYC).", "Our DFT code, PBEsol+U single point with band energies, 2 runs (40 atoms, 84 k-points, spin-polarised): 51 s (bands at 29 k-points) and 2.4 min (bands at 156 k-points) on 16 vCPUs (AMD EPYC).", "Our DFT code, PBEsol+U DFPT permittivity and Born charges with their ground state (40 atoms, 84 k-points, further k-points of its own for the field's response, spin-polarised): 5.7 min on 16 vCPUs (AMD EPYC).", "phonopy, phonon spectrum and thermal properties from given force constants (20 atoms): 10 s on 4 vCPUs (AMD EPYC).", "phonopy, phonon density of states from given force constants (20 atoms): 4 s on 4 vCPUs (AMD EPYC).", "phonopy, phonon dispersion from given force constants (20 atoms): 2 s on 4 vCPUs (AMD EPYC).", "Together these used 336 vCPU-hours."]}}